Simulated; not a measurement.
{"formula": "Bi4Se3S3", "space_group": "Pmc2_1", "property": "point defect", "of": {"defect": "F on S's site", "site": ["S", "2b", 0.5, 0.4456, 0.2738]}, "method": {"name": "r²SCAN+rVV10 supercell at one k-point, searched from several starting structures in PBEsol, corrected for its size, and set against HSE06's band edges", "program": "VASP 6.6.1, with our DFT code for the band edges and the permittivity, and pydefect 0.10.1 for the correction", "known_error": "Twenty donors' levels were 0.15 eV from measured ones on average, but the seven deeper than 0.1 eV were 0.4 off and the worst 1.4; formation energies were 0.5 eV off for Schottky and Frenkel pairs, nearly all in halides, and a like calculation of neutral oxygen vacancies was 0.8 eV off."}, "notes": ["Charges from +1 to −1 were calculated, in a supercell of 60 atoms whose images lie 11.3 Å apart. There, at one mean-value k-point, away from Γ, VASP relaxed 13 defect structures with PBEsol, and then, with r²SCAN+rVV10, the best at each charge that the defect held. A relaxation stops, often at its first step in the second functional, once it is predicted to gain under 4 meV more in the first or 8 meV in the second, and that gain is counted. One that runs out of steps may have up to 50 meV left. The size correction (after Kumagai and Oba) uses a static permittivity of 20 to 107 by axis. Of three sites it is on the one that is lowest at a charge of +1, by 0.03 and 0.05 eV in PBEsol. Its other charges were started only there, and on another site its levels may differ.", "Only the nearest neighbours are listed, so longer bonds may be left out.", "The remaining notes are on the crystal's structure and ground state.", "Without spin–orbit coupling, the gap in r²SCAN+rVV10 of a compound of Pb, Bi or Po can be far wider than the real one, as it is in PbTe and Bi₂Te₃.", "With spin–orbit coupling a gap in r²SCAN+rVV10 is usually too narrow, so it needn't be nearer the real one than the gap without."], "structure": {"cell": {"a": 4.062, "b": 11.312, "c": 11.572}, "sites": [["Bi", "2a", 0, 0.0877, 0], ["Bi", "2a", 0, 0.2911, 0.3265], ["Bi", "2b", 0.5, 0.2114, 0.6505], ["Bi", "2b", 0.5, 0.4215, 0.9702], ["Se", "2a", 0, 0.0469, 0.7099], ["Se", "2a", 0, 0.3846, 0.5433], ["Se", "2b", 0.5, 0.1177, 0.4337], ["S", "2a", 0, 0.3075, 0.8651], ["S", "2b", 0.5, 0.1991, 0.1063], ["S", "2b", 0.5, 0.4456, 0.2738]], "relaxed_in": "r²SCAN+rVV10", "starting_structure": "a calculated one from the Materials Project"}, "values": {"host_band_gap_eV": 1.68, "stable_charges": [1, -1], "transition_levels": [{"charges": "+1/-1", "above_valence_band_eV": 1.54, "below_conduction_band_eV": 0.15}], "formation_energy_with_fermi_level_at_valence_band_top_eV": {"+1": -0.72, "-1": 2.35}, "formation_energy_with_fermi_level_in_mid_gap_eV": 0.12, "growth_for_these_energies": {"favours_the_defect": "most", "chemical_potentials_from_elements_at_0_K_eV": {"F": -3.56, "S": -0.76}, "in_equilibrium_with": ["the phases into which the crystal would decompose, in its place", "elemental Bi", "solid Bi₂S₃ from the Materials Project", "solid BiF₃ from the Materials Project"]}}, "ground_state": {"method": "r²SCAN+rVV10", "program": "our DFT code", "energy_above_hull_meV_per_atom": 11, "magnetic_order": "none"}, "notes_on_the_results": {"notes": ["Aligned by the mean electrostatic potential, HSE06's valence-band top lies 0.23 eV below r²SCAN+rVV10's, and its conduction-band bottom 0.08 eV above r²SCAN+rVV10's, whose gap is 1.38 eV with the supercell's settings. These values leave out spin–orbit coupling, which narrows the ground state's gap by 0.51 eV. Unless it is said below, a deep level stays put while those edges move, so its depth changes by that edge's shift.", "The level (+1/−1) takes more than one electron at once (negative U), and there the charge 0 lies 0.14 eV higher by a hydrogen-like estimate.", "At a charge of +1, it has 3 Bi at 2.49 to 2.56 Å, where S had 3 Bi at 2.74 Å, and lies 0.7 Å off the site. At a charge of −1, it has 3 Bi at 2.40 to 2.86 Å, where S had 3 Bi at 2.74 Å, and lies 0.7 Å off the site, and 2 Bi atoms have moved 0.6 to 0.8 Å off their sites.", "These energies put the crystal 11 meV per atom above its competing phases of other formulas, which is within the functional's error, so it is taken as level with them, which narrows the chemical potentials' range or fixes them.", "F₂ is taken as no richer than at 1000 K and 1 bar, and all else is at 0 K. With the Fermi level less than 0.72 eV above the valence-band top its energy is below zero, so it would form until it had pushed the Fermi level back."]}, "run_times": {"this_property": ["Our DFT code, r²SCAN single point, 2 runs (20 atoms): 25 s (20 k-points) and 49 s (84 k-points) on 4 vCPUs (AMD EPYC).", "Our DFT code, r²SCAN single point with band energies, 2 runs (20 atoms, 20 k-points): 19 s (bands at 18 k-points) and 28 s (bands at 59 k-points) on 16 vCPUs (AMD EPYC).", "Our DFT code, r²SCAN single point with band energies, 2 runs (20 atoms): 31 s (20 k-points, bands at 7 k-points) and 41 s (63 k-points, bands at 4 k-points) on 4 vCPUs (AMD EPYC).", "Our DFT code, HSE06 single point with band energies (20 atoms, 32 k-points, bands at 3 k-points): 3.5 min on 32 vCPUs (AMD EPYC).", "Our DFT code, r²SCAN DFPT Γ-point phonons, permittivity and Born charges with their ground state (20 atoms, 40 k-points, further k-points of its own for the field's response): 5.7 min on 16 vCPUs (AMD EPYC).", "pydefect, finite-size charge corrections, 12 runs: 3 to 4 s each on 4 vCPUs (Intel Xeon), summing to 40 s.", "Its runs, timed or not, include those on the perfect crystal, and any on an element, but not those behind its hull of competing phases."]}}